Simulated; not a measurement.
{"formula": "C7H6ClNO5", "space_group": "P-1", "property": "electric field gradients and quadrupole couplings", "method": {"name": "r²SCAN+rVV10", "program": "dft", "known_error": "In our tests on 74 crystals, 83 quadrupole couplings of various elements lay typically 10% from the measured ones, and within 25% four times in five, though small ones can be far off."}, "notes": ["The gradients are for atoms at rest. Vzz is the tensor's principal value of largest size. A coupling is the size of eQVzz/h, for the isotope's tabulated quadrupole moment Q (Stone, IAEA, INDC(NDS)-0833, 2021). A site's number counts its element's sites in the structure's order.", "Our tests had no ²H, and no ¹⁴N in a molecule. Where water or a CH₃, NH₃ or NH₄ group turns, a measured coupling is an average, and can be far smaller.", "The remaining notes are on the crystal's structure and ground state.", "In a crystal of molecules, the gap in r²SCAN+rVV10 was typically 35 to 45% narrower than by G₀W₀ in our tests."], "values": {"sites": {"C1": {"Vzz_1e21_V_per_m2": 3.14, "asymmetry": 0.28}, "C2": {"Vzz_1e21_V_per_m2": -3.16, "asymmetry": 0.49}, "C3": {"Vzz_1e21_V_per_m2": 2.11, "asymmetry": 0.48}, "C4": {"Vzz_1e21_V_per_m2": 3.33, "asymmetry": 0.27}, "C5": {"Vzz_1e21_V_per_m2": -3.15, "asymmetry": 0.59}, "C6": {"Vzz_1e21_V_per_m2": 2.82, "asymmetry": 0.34}, "C7": {"Vzz_1e21_V_per_m2": 3.53, "asymmetry": 0.71}, "H1": {"Vzz_1e21_V_per_m2": 2.86, "asymmetry": 0.04, "isotope": "2H", "quadrupole_coupling_size_MHz": 0.198, "highest_NQR_line_MHz": 0.15}, "H2": {"Vzz_1e21_V_per_m2": 2.88, "asymmetry": 0.05, "isotope": "2H", "quadrupole_coupling_size_MHz": 0.199, "highest_NQR_line_MHz": 0.152}, "H3": {"Vzz_1e21_V_per_m2": 2.79, "asymmetry": 0.06, "isotope": "2H", "quadrupole_coupling_size_MHz": 0.193, "highest_NQR_line_MHz": 0.147}, "H4": {"Vzz_1e21_V_per_m2": 3.56, "asymmetry": 0.13, "isotope": "2H", "quadrupole_coupling_size_MHz": 0.246, "highest_NQR_line_MHz": 0.192}, "H5": {"Vzz_1e21_V_per_m2": 3.92, "asymmetry": 0.12, "isotope": "2H", "quadrupole_coupling_size_MHz": 0.271, "highest_NQR_line_MHz": 0.212}, "H6": {"Vzz_1e21_V_per_m2": 1.91, "asymmetry": 0.18, "isotope": "2H", "quadrupole_coupling_size_MHz": 0.132, "highest_NQR_line_MHz": 0.105}, "O1": {"Vzz_1e21_V_per_m2": -21.5, "asymmetry": 0.72, "isotope": "17O", "quadrupole_coupling_size_MHz": 13.3, "highest_NQR_line_MHz": 3.69}, "O2": {"Vzz_1e21_V_per_m2": -14.2, "asymmetry": 0.2, "isotope": "17O", "quadrupole_coupling_size_MHz": 8.77, "highest_NQR_line_MHz": 2.61}, "O3": {"Vzz_1e21_V_per_m2": 12.2, "asymmetry": 0.11, "isotope": "17O", "quadrupole_coupling_size_MHz": 7.56, "highest_NQR_line_MHz": 2.26}, "O4": {"Vzz_1e21_V_per_m2": -14.2, "asymmetry": 0.74, "isotope": "17O", "quadrupole_coupling_size_MHz": 8.82, "highest_NQR_line_MHz": 2.44}, "O5": {"Vzz_1e21_V_per_m2": -22.3, "asymmetry": 0.63, "isotope": "17O", "quadrupole_coupling_size_MHz": 13.8, "highest_NQR_line_MHz": 3.87}, "N": {"Vzz_1e21_V_per_m2": -2.56, "asymmetry": 0.07, "isotope": "14N", "quadrupole_coupling_size_MHz": 1.27, "highest_NQR_line_MHz": 0.97}, "Cl": {"Vzz_1e21_V_per_m2": 36.9, "asymmetry": 0.16, "Vzz_axis": "towards a neighbouring C", "isotope": "35Cl", "quadrupole_coupling_size_MHz": 73.0, "highest_NQR_line_MHz": 36.6}}}, "structure": {"cell": {"a": 7.098, "b": 7.848, "c": 8.328, "alpha": 116.76, "beta": 96.64, "gamma": 93.1}, "sites": [["C", "2i", 0.008, 0.0882, 0.3137], ["C", "2i", 0.0805, 0.4091, 0.6574], ["C", "2i", 0.0964, 0.7052, 0.4017], ["C", "2i", 0.1277, 0.8675, 0.5718], ["C", "2i", 0.1811, 0.205, 0.3775], ["C", "2i", 0.2225, 0.3626, 0.5485], ["C", "2i", 0.2559, 0.6593, 0.2928], ["H", "2i", 0.0185, 0.0343, 0.82], ["H", "2i", 0.2619, 0.9587, 0.6146], ["H", "2i", 0.3601, 0.4491, 0.5946], ["H", "2i", 0.3699, 0.3507, 0.9976], ["H", "2i", 0.3995, 0.1416, 0.9437], ["H", "2i", 0.4518, 0.7765, 0.2168], ["O", "2i", 0.2799, 0.0476, 0.0984], ["O", "2i", 0.297, 0.4959, 0.211], ["O", "2i", 0.3476, 0.812, 0.2985], ["O", "2i", 0.3899, 0.2318, 0.8936], ["O", "2i", 0.4918, 0.2363, 0.329], ["N", "2i", 0.328, 0.1606, 0.261], ["Cl", "2i", 0.1344, 0.6078, 0.8683]], "relaxed_in": "r²SCAN+rVV10", "starting_structure": "a measured one from the Crystallography Open Database"}, "ground_state": {"method": "r²SCAN+rVV10", "program": "dft", "energy_above_hull_meV_per_atom": 365, "magnetic_order": "none"}, "notes_on_the_results": {"notes": ["By Löwdin's projections, Cl's p orbital along the axis of Vzz holds 1.25 electrons, and the two across it 1.93 each on average. These counts move charge from anions to cations, so they compare only between sites with like neighbours, and to about 0.03 electron. In our tests such counts followed large changes of a gradient, but not always those of about 10%.", "The remaining notes are on the crystal's structure and ground state.", "Its volume ends 6% smaller than in the measured structure from which it began. The calculation leaves out thermal and zero-point expansion."]}, "run_times": {"this_property": ["r²SCAN+rVV10 single point with electric field gradients (40 atoms, 120 k-points): 16 s on 16 vCPUs (AMD EPYC).", "r²SCAN+rVV10 single point (40 atoms, 120 k-points): 33 s on 16 vCPUs (AMD EPYC).", "Together these used 13 vCPU-minutes."]}}